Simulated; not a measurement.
{"formula": "Li2Sr3", "space_group": "P4_2/mnm", "property": "surface energy and work function", "of": {"face": "(0 0 1)", "terminations": ["half a plane of Li, with Sr at 0.60 Å beneath it as cut", "half a plane of Li, with 2 Sr at 1.60 Å beneath it as cut"]}, "method": {"name": "r²SCAN on a slab", "program": "dft", "known_error": "In our r²SCAN tests, work functions were 0.2 eV too low on average and up to 0.7 (37 faces of 16 crystals), and five elements' mean surface energies within 21% of measurement; compounds' are untested."}, "notes": ["The surface stress is rough: in our test on one face of a metal, it went from 0.8 to 1.9 N/m with the mesh and the thickness.", "The cut leaves half of one plane on each side, and a face that ends in a whole plane can have very different values.", "The cut breaks 14.5 Li–Sr (3.66 to 4.00 Å), 14.5 Sr–Sr (4.15 to 4.48 Å) and 1.0 Li–Li (3.20 Å) bonds per nm², for the two new faces together.", "The slab's two sides differ, so its energy and stress are their means, and any pair of numbers is in the order of the terminations.", "The slab is bare and stoichiometric. A learned potential (PET-OMat) chose its cut and starting positions, from which r²SCAN relaxed it, with its middle held. A reconstruction may have been missed, and no other thickness was tried."], "structure": {"cell": {"a": 9.83, "c": 8.804}, "sites": [["Li", "8j", 0.1137, 0.1137, 0.1818], ["Sr", "4d", 0, 0.5, 0.25], ["Sr", "4f", 0.3506, 0.3506, 0], ["Sr", "4g", 0.2105, 0.7895, 0]], "relaxed_in": "r²SCAN", "starting_structure": "a measured one from the Crystallography Open Database", "slab": {"atoms": 80, "thickness_A": 17.6, "surface_cell": {"a": 9.83, "b": 19.66, "gamma": 90.0}}}, "values": {"mean_surface_energy_J_per_m2": 0.46, "work_function_eV": [2.68, 2.7], "mean_tensile_surface_stress_averaged_over_directions_N_per_m": 0.2, "outer_atoms_move_out_from_slab_middle_A": [{"Li": -0.18}, {"Li": -0.21}]}, "ground_state": {"method": "r²SCAN", "program": "dft", "energy_above_hull_meV_per_atom": 0, "magnetic_order": "none"}, "notes_on_the_results": {"notes": ["Another cut of this face gives 0.43 J/m², as the mean of its two sides.", "Another cut of this face gives 0.48 J/m²."]}, "run_times": {"this_property": ["The learned potential PET-OMat, first guess at the structure, which DFT may not use (20 atoms): 9 s on 4 vCPUs (Intel Xeon).", "The learned potential PET-OMat, screening and relaxations of candidate slabs, 3 runs (at most 112 atoms): from 45 s (1 face) to 3.4 min (14 faces) on 16 vCPUs, summing to 5.5 min.", "r²SCAN relaxation in a fixed cell, 7 runs (cell with vacuum): from 83 s (40 atoms, 16 k-points, 4 steps) to 4.2 min (80 atoms, 8 k-points, 4 steps) on 16 vCPUs (Intel Xeon), summing to 18 min.", "r²SCAN single point, 12 runs: from 34 s (20 atoms, 294 k-points) to 3.8 min (80 atoms, 18 k-points, cell with vacuum) on 16 vCPUs (Intel Xeon), summing to 21 min.", "Together these used 12 vCPU-hours.", "These runs were for 7 cuts of its faces together."]}}